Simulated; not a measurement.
{"formula": "CaIrGe", "space_group": "P4/nmm", "property": "electric field gradients and quadrupole couplings", "method": {"name": "r²SCAN", "program": "dft", "known_error": "These runs use's own PAW data, which differ from the ground state's."}, "notes": ["The gradients are for atoms at rest. Vzz is the tensor's principal value of largest size. A coupling is the size of eQVzz/h, for the isotope's tabulated quadrupole moment Q (Stone, IAEA, INDC(NDS)-0833, 2021).", "Spin–orbit coupling is left out, which can move the gradients at and beside Ir. In our tests it moved some heavy elements' by next to nothing, and Bi's in Bi₂Se₃ by over half."], "caution": "Some of these results are doubtful; see the notes after them.", "values": {"sites": {"Ca": {"Vzz_1e21_V_per_m2": -1.18, "asymmetry": 0.0, "isotope": "43Ca", "quadrupole_coupling_size_MHz": 1.16, "highest_NQR_line_MHz": 0.249}, "Ir": {"Vzz_1e21_V_per_m2": 6.87, "asymmetry": 0.0, "Vzz_axis": "along c", "isotope": "191Ir", "quadrupole_coupling_size_MHz": 135, "highest_NQR_line_MHz": 67.7}, "Ge": {"Vzz_1e21_V_per_m2": -2.23, "asymmetry": 0.0, "isotope": "73Ge", "quadrupole_coupling_size_MHz": 10.6, "highest_NQR_line_MHz": 1.76}}}, "structure": {"origin_choice": 2, "cell": {"a": 4.188, "c": 6.926}, "sites": [["Ca", "2c", 0.25, 0.25, 0.3227], ["Ir", "2a", 0.75, 0.25, 0], ["Ge", "2c", 0.25, 0.25, 0.7991]], "relaxed_in": "r²SCAN", "starting_structure": "a calculated one from the Alexandria database"}, "ground_state": {"method": "r²SCAN", "program": "dft", "energy_above_hull_meV_per_atom": 24, "magnetic_order": "none"}, "notes_on_the_results": {"notes": ["By Löwdin's projections in the DFT code, Ir's d orbitals hold 8.10 electrons, and dxy + dx²−y² − (dxz + dyz)/2 − dz² is −0.18, with z along the axis of Vzz. These counts move charge from anions to cations, so they compare only between sites with like neighbours, and to about 0.03 electron. A positive imbalance makes Vzz more positive, but uneven p orbitals, which aren't counted, often outweigh it.", "The gradient at Ir is less sure than the known error says.", "At Ca and Ge, a coarser mesh of k-points may change the gradient by up to a quarter, or by 0.04 × 10²¹ V/m² where it is small."]}, "run_times": {"this_property": ["r²SCAN single point with electric field gradients (6 atoms, 3,136 k-points): 77 s on 4 vCPUs (Intel Xeon).", "r²SCAN single point with electric field gradients on a coarser k-mesh as a check (6 atoms, 1,452 k-points): 31 s on 4 vCPUs (Intel Xeon).", "r²SCAN single point (6 atoms, 720 k-points): 15 s on 4 vCPUs (AMD EPYC).", "Together these used 8.2 vCPU-minutes."]}}